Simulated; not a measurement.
{"formula": "AgScO2", "space_group": "R-3m", "property": "Seebeck coefficient against doping and temperature", "of": {"carriers": "holes"}, "method": {"name": "Boltzmann equation at a constant relaxation time, on r²SCAN's bands with spin–orbit coupling", "program": "The DFT code and BoltzTraP2 26.3.1"}, "notes": ["BoltzTraP2 interpolated the bands from 543 k-points that symmetry leaves distinct, and misses further points near the edges by about 1 meV.", "Each mass is that of one parabolic band with as many holes and the same conductivity or Seebeck coefficient.", "The values without an axis are for grains of all orientations side by side.", "While one sign of carrier conducts, the coefficient depends on how the relaxation time changes with energy, and not on its length. The second set of values has scattering in proportion to the density of states, which in doped crystals missed measurements by more, nearly always falling short, and sometimes had the wrong sign.", "Doping only moves the Fermi level in the static crystal's bands, which is crude at 10²¹ per cm³. Phonon drag and polarons are left out, and whether the crystal can be so doped or so heated isn't calculated.", "The remaining notes are on the crystal's structure and ground state.", "r²SCAN puts Cu's and Ag's filled d levels too high, so such a compound's gap is typically 0.8 to 1.5 eV too narrow, and can close."], "caution": "Some of these results are doubtful; see the notes after them.", "values": {"net_doping_per_cm3": [1e+18, 1e+19, 1e+20, 1e+21], "seebeck_coefficient_microvolt_per_K": {"300 K": [672, 474, 281, 122], "600 K": [780, 582, 385, 199], "900 K": [830, 632, 434, 240]}, "seebeck_coefficient_with_scattering_by_density_of_states_microvolt_per_K": {"300 K": [598, 400, 208, 49], "600 K": [713, 515, 319, 147], "900 K": [797, 599, 402, 222]}, "seebeck_coefficient_by_axis_microvolt_per_K": {"a": {"300 K": [675, 477, 284, 126], "600 K": [786, 588, 391, 206], "900 K": [836, 638, 440, 246]}, "c": {"300 K": [663, 465, 271, 106], "600 K": [757, 558, 361, 173], "900 K": [802, 604, 406, 212]}}, "conductivity_over_relaxation_time_1e18_per_ohm_m_s": {"300 K": [0.03, 0.3, 2.9, 24], "600 K": [0.021, 0.21, 2.1, 19], "900 K": [0.017, 0.17, 1.7, 16]}, "conductivity_over_relaxation_time_by_axis_1e18_per_ohm_m_s": {"a": {"300 K": [0.034, 0.34, 3.3, 28], "600 K": [0.025, 0.25, 2.5, 23], "900 K": [0.021, 0.21, 2.1, 20]}, "c": {"300 K": [0.021, 0.21, 2.1, 16], "600 K": [0.013, 0.13, 1.3, 11], "900 K": [0.0096, 0.096, 0.95, 8.6]}}, "fermi_level_below_the_valence_band_top_eV": {"300 K": [-0.14, -0.08, -0.01, 0.07], "600 K": [-0.34, -0.23, -0.1, 0.03], "900 K": [-0.57, -0.4, -0.22, -0.03]}, "conductivity_mass_in_electron_masses": {"300 K": [0.94, 0.95, 0.97, 1.2], "600 K": [1.3, 1.3, 1.4, 1.5], "900 K": [1.6, 1.6, 1.6, 1.7]}, "seebeck_mass_in_electron_masses": {"300 K": [4.0, 4.0, 4.1, 4.6], "600 K": [4.6, 4.6, 4.6, 4.8], "900 K": [4.5, 4.5, 4.5, 4.5]}, "highest_power_factor_over_relaxation_time_1e10_W_per_m_K2_s": {"300 K": 35, "600 K": 74, "900 K": 94}, "doping_at_that_power_factor_per_cm3": {"300 K": 8e+20, "600 K": 1e+21, "900 K": 1e+21}, "seebeck_coefficient_at_that_power_factor_microvolt_per_K": {"300 K": 136, "600 K": 199, "900 K": 240}, "gap_of_these_bands_eV": 2.5}, "structure": {"cell": {"a": 3.204, "c": 18.604}, "sites": [["Ag", "3a", 0, 0, 0], ["Sc", "3b", 0, 0, 0.5], ["O", "6c", 0, 0, 0.1116]], "relaxed_in": "r²SCAN", "starting_structure": "a calculated one from the Materials Project"}, "ground_state": {"method": "r²SCAN", "program": "dft", "energy_above_hull_meV_per_atom": 0, "magnetic_order": "none"}, "notes_on_the_results": {"notes": ["The bands have a gap of 2.50 eV, against a gap of 2.52 eV without spin–orbit coupling.", "Within 0.3 eV of their top, the valence bands have maxima at the zone-boundary point k = (0.5, 0, 0.5) (3 valleys). Here k is in the reciprocal axes of the conventional cell. Valleys with a barrier of under 15 meV between them count as one.", "The highest power factor is sought among the dopings of 10¹⁷ to 10²¹ per cm³ that give the coefficient the carriers' own sign, and leave the Fermi level within 0.5 eV of the gap. At 600 and 900 K it is still rising at one of those limits."], "on_the_method": {"known_error": "In our only tests with gaps over 1 eV in r²SCAN, on three oxides and TiCoSb, whose gaps reach 2.2 eV, it fell short of all 14 measured coefficients, typically by a third."}}, "run_times": {"this_property": ["r²SCAN+SOC single point with band energies (4 atoms, 196 k-points, bands at 80 k-points): 10 s on 4 vCPUs (AMD EPYC).", "r²SCAN+SOC single point with band energies, 2 runs (4 atoms, 196 k-points): 9 s (bands at 259 k-points) and 12 s (bands at 244 k-points) on 16 vCPUs (AMD EPYC).", "BoltzTraP2, band interpolation and Boltzmann transport (4 atoms, 3 bands, 543 irreducible k-points): 10 s on 4 vCPUs (AMD EPYC).", "BoltzTraP2, band interpolation and search for valleys (4 atoms, 3 bands, 543 irreducible k-points): 7 s on 4 vCPUs (AMD EPYC).", "Together these used 7.4 vCPU-minutes."]}}